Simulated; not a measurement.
{"formula": "CaAu2Al", "space_group": "Pnma", "property": "Bader charges", "method": {"name": "r²SCAN, with Bader's analysis of the density", "program": "our DFT code", "known_error": "In our tests on over 100 crystals, our DFT code's and VASP's mean charges of an element differed by 0.01 e in the median, and by about 0.3 e at most, in perchlorates, where our DFT code's match a calculation with all the electrons."}, "notes": ["A Bader charge is not an oxidation state: in a salt it's usually smaller, and in an alloy it also counts how the atoms share the space.", "Our own script averages the atoms' charges, and gives any maximum of the density on a bond between two like atoms of a non-metal or metalloid to those atoms.", "Electrons between the atoms, as in an electride, count as an atom's unless the density has a maximum there.", "The values leave out spin–orbit coupling."], "values": {"mean_charges_e": {"Ca": 1.44, "Au": -1.56, "Al": 1.67}, "mean_basin_volumes_Å3": {"Ca": 13.7, "Au": 29.6, "Al": 8.9}}, "structure": {"cell": {"a": 7.534, "b": 7.088, "c": 6.123}, "sites": [["Ca", "4c", 0.0213, 0.25, 0.1553], ["Au", "8d", 0.1813, 0.0515, 0.5776], ["Al", "4c", 0.3723, 0.25, 0.8493]], "relaxed_in": "r²SCAN", "starting_structure": "a calculated one from the Open Quantum Materials Database"}, "ground_state": {"method": "r²SCAN", "program": "our DFT code", "energy_above_hull_meV_per_atom": 7, "magnetic_order": "none"}, "notes_on_the_results": {"notes": ["The remaining notes are on the crystal's structure and ground state.", "The crystal lies 7 meV per atom above another structure of this formula, one from our own calculations in space group Pnma too but with its atoms arranged differently."]}, "run_times": {"this_property": ["Our DFT code, r²SCAN single point with Bader charges (16 atoms, 256 k-points): 20 s on 16 vCPUs (AMD EPYC)."]}}